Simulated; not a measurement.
{"material": "amorphous Si₀.₇Ca₀.₃O₁.₇ on 4H-SiC", "family": "amorphous insulators on GaN and silicon carbide", "design": {"channel": "4H-SiC", "host": "Si", "guest": "Ca", "share": 0.3, "nitrogen": 0}, "what": "one periodic stack of amorphous Si₀.₇Ca₀.₃O₁.₇ and 4H-SiC(0001), with two interfaces", "formula": "Ca12C120H24O80Si148", "method": "Quenched from the melt with the learned potential PET-MAD, and partly relaxed in r²SCAN with the channel's inner planes held. The barriers use this stack's line-up, HSE06 edges for the channel, and dielectric-dependent PBE0 edges for the vibrating glass. The channel is two mirrored halves, whose backs are capped with hydrogen and face each other across a gap.", "check_against_measurements": {"summary": "Barriers for holes were compared with 18 photoemission values from three groups, mostly of simple oxides on GaN. A change of insulator within one group's values was 0.63 eV off, against 1.03 eV for predicting no change, but among the metal oxides alone it was hardly better than predicting no change. Barriers for electrons failed the same check (1.6 eV off, no better than no change), and oxynitrides, the interface's own dipole and the other properties are unchecked.", "properties": {"barrier for holes": {"bar": "missed, with an error in a change of 0.63 eV, where 0.5 was allowed and predicting no change gives 1.03", "least_change_taken_as_resolved": "0.65 eV"}}, "failed": {"barrier for electrons": "an error in a change of 1.63 eV, against a bar of 0.50 and 1.60 for predicting no change"}}, "known_limit": "Against 12 measured cases on GaN and SiC, ten of this method's conduction edges were within about 0.8 eV, as often high as low. MgO's was about 3 eV too low, and that of an oxide of Al and Ti 1.5 eV too high. So a change in the barrier for electrons between insulators was no better than predicting none.", "caveats": ["By our own rule, a cell is partly crystallised if its cations' strongest Bragg peak is over half a perfect crystal's. Glassy ones have 0.15 to 0.4 of it, and some lie between.", "The hybrid's gaps of these glasses can miss those of real films by about 2 eV either way. Silica's is 9.9 eV against a measured 8.9 (Afanas'ev and Stesmans, 2000), and MgO's barriers on GaN are 2.3 eV for holes and 0.1 for electrons, against a measured 1.2 and 2.8 (Supardan and colleagues, 2019)."], "against_photoemission": "This very pair wasn't compared. In the check's SiO₂ on 4H-SiC, the insulator's conduction edge over the channel's valence edge is 0.13 eV above one group's measured value, and the barrier for holes is 0.88 eV above one group's measured value. This design may miss by another amount.", "quench_ps": 13.8, "partly_crystallised": false, "strongest_bragg_peak_of_the_cations": 0.242, "barriers_ev": {"electrons": 2.605, "holes": 2.481}, "r2scan_gap_at_one_k_point_ev": 2.911, "largest_force_left_ev_angstrom": 0.184, "structure_from_learned_potential": {"lattice_angstrom": [[9.228, 5.328, 0.0], [-9.228, 5.328, 0.0], [0.0, 0.0, 46.712]], "sites_fractional": [["Si", 0.9919, 0.4942, 0.5908], ["Si", 0.1637, 0.8334, 0.5853], ["Si", 0.9982, 0.0143, 0.5876], ["Si", 0.1728, 0.3391, 0.585], ["Si", 0.3311, 0.6641, 0.5869], ["Si", 0.3297, 0.1667, 0.585], ["Si", 0.5, 0.502, 0.5843], ["Si", 0.6636, 0.8367, 0.587], ["Si", 0.4937, 0.0016, 0.5863], ["Si", 0.6605, 0.3337, 0.5903], ["Si", 0.8331, 0.6719, 0.588], ["Si", 0.8271, 0.1675, 0.5853], ["C", 0.1608, 0.6624, 0.5751], ["C", 0.33, 0.9999, 0.5717], ["C", 0.1659, 0.1699, 0.5724], ["C", 0.3349, 0.5042, 0.571], ["C", 0.4958, 0.8348, 0.5741], ["C", 0.498, 0.3334, 0.5732], ["C", 0.6674, 0.6708, 0.5735], ["C", 0.8294, 0.0016, 0.5727], ["C", 0.6612, 0.1685, 0.5738], ["C", 0.8303, 0.501, 0.5757], ["C", 0.9984, 0.8409, 0.5748], ["C", 0.9994, 0.3343, 0.5743], ["Si", 0.1649, 0.6648, 0.5335], ["Si", 0.3331, 0.9999, 0.532], ["Si", 0.1663, 0.1669, 0.5323], ["Si", 0.3336, 0.5008, 0.5317], ["Si", 0.4991, 0.8336, 0.533], ["Si", 0.5002, 0.3331, 0.5328], ["Si", 0.6672, 0.6676, 0.5328], ["Si", 0.8327, 1.0, 0.5326], ["Si", 0.6654, 0.1672, 0.5331], ["Si", 0.8328, 0.4999, 0.5341], ["Si", 0.9994, 0.835, 0.5334], ["Si", 0.9999, 0.3342, 0.5332], ["C", 0.1667, 0.5, 0.5194], ["C", 0.3333, 0.8333, 0.5194], ["C", 0.1667, 1.0, 0.5194], ["C", 0.3333, 0.3333, 0.5194], ["C", 0.5, 0.6667, 0.5194], ["C", 0.5, 0.1667, 0.5194], ["C", 0.6667, 0.5, 0.5194], ["C", 0.8333, 0.8333, 0.5194], ["C", 0.6667, 1.0, 0.5194], ["C", 0.8333, 0.3333, 0.5194], ["C", 0.0, 0.6667, 0.5194], ["C", 0.0, 0.1667, 0.5194], ["Si", 0.1667, 0.5, 0.4789], ["Si", 0.3333, 0.8333, 0.4789], ["Si", 0.1667, 1.0, 0.4789], ["Si", 0.3333, 0.3333, 0.4789], ["Si", 0.5, 0.6667, 0.4789], ["Si", 0.5, 0.1667, 0.4789], ["Si", 0.6667, 0.5, 0.4789], ["Si", 0.8333, 0.8333, 0.4789], ["Si", 0.6667, 1.0, 0.4789], ["Si", 0.8333, 0.3333, 0.4789], ["Si", 0.0, 0.6667, 0.4789], ["Si", 0.0, 0.1667, 0.4789], ["C", 0.1667, 0.6667, 0.4654], ["C", 0.3333, 0.0, 0.4654], ["C", 0.1667, 0.1667, 0.4654], ["C", 0.3333, 0.5, 0.4654], ["C", 0.5, 0.8333, 0.4654], ["C", 0.5, 0.3333, 0.4654], ["C", 0.6667, 0.6667, 0.4654], ["C", 0.8333, 0.0, 0.4654], ["C", 0.6667, 0.1667, 0.4654], ["C", 0.8333, 0.5, 0.4654], ["C", 0.0, 0.8333, 0.4654], ["C", 0.0, 0.3333, 0.4654], ["Si", 0.1667, 0.6667, 0.4249], ["Si", 0.3333, 0.0, 0.4249], ["Si", 0.1667, 0.1667, 0.4249], ["Si", 0.3333, 0.5, 0.4249], ["Si", 0.5, 0.8333, 0.4249], ["Si", 0.5, 0.3333, 0.4249], ["Si", 0.6667, 0.6667, 0.4249], ["Si", 0.8333, 0.0, 0.4249], ["Si", 0.6667, 0.1667, 0.4249], ["Si", 0.8333, 0.5, 0.4249], ["Si", 0.0, 0.8333, 0.4249], ["Si", 0.0, 0.3333, 0.4249], ["C", 1.0, 0.5, 0.4116], ["C", 0.1667, 0.8333, 0.4116], ["C", 0.0, 0.0, 0.4116], ["C", 0.1667, 0.3333, 0.4116], ["C", 0.3333, 0.6667, 0.4116], ["C", 0.3333, 0.1667, 0.4116], ["C", 0.5, 0.5, 0.4116], ["C", 0.6667, 0.8333, 0.4116], ["C", 0.5, 1.0, 0.4116], ["C", 0.6667, 0.3333, 0.4116], ["C", 0.8333, 0.6667, 0.4116], ["C", 0.8333, 0.1667, 0.4116], ["Si", 1.0, 0.5, 0.3711], ["Si", 0.1667, 0.8333, 0.3711], ["Si", 0.0, 0.0, 0.3711], ["Si", 0.1667, 0.3333, 0.3711], ["Si", 0.3333, 0.6667, 0.3711], ["Si", 0.3333, 0.1667, 0.3711], ["Si", 0.5, 0.5, 0.3711], ["Si", 0.6667, 0.8333, 0.3711], ["Si", 0.5, 1.0, 0.3711], ["Si", 0.6667, 0.3333, 0.3711], ["Si", 0.8333, 0.6667, 0.3711], ["Si", 0.8333, 0.1667, 0.3711], ["C", 0.1667, 0.6667, 0.3576], ["C", 0.3333, 0.0, 0.3576], ["C", 0.1667, 0.1667, 0.3576], ["C", 0.3333, 0.5, 0.3576], ["C", 0.5, 0.8333, 0.3576], ["C", 0.5, 0.3333, 0.3576], ["C", 0.6667, 0.6667, 0.3576], ["C", 0.8333, 0.0, 0.3576], ["C", 0.6667, 0.1667, 0.3576], ["C", 0.8333, 0.5, 0.3576], ["C", 0.0, 0.8333, 0.3576], ["C", 0.0, 0.3333, 0.3576], ["H", 0.1667, 0.6667, 0.3346], ["H", 0.3333, 0.0, 0.3346], ["H", 0.1667, 0.1667, 0.3346], ["H", 0.3333, 0.5, 0.3346], ["H", 0.5, 0.8333, 0.3346], ["H", 0.5, 0.3333, 0.3346], ["H", 0.6667, 0.6667, 0.3346], ["H", 0.8333, 0.0, 0.3346], ["H", 0.6667, 0.1667, 0.3346], ["H", 0.8333, 0.5, 0.3346], ["H", 0.0, 0.8333, 0.3346], ["H", 0.0, 0.3333, 0.3346], ["Si", 0.0041, 0.5055, 0.0005], ["Si", 0.1675, 0.8344, 0.9974], ["Si", 0.0073, 0.0107, 0.9983], ["Si", 0.1697, 0.3411, 0.0015], ["Si", 0.3345, 0.6698, 0.001], ["Si", 0.3302, 0.1649, 0.9981], ["Si", 0.5082, 0.5072, 0.9993], ["Si", 0.6709, 0.84, 0.0013], ["Si", 0.5055, 0.003, 0.9993], ["Si", 0.6669, 0.3322, 0.9991], ["Si", 0.8386, 0.6796, 0.0002], ["Si", 0.8366, 0.1709, 0.0017], ["C", 0.1684, 0.6706, 0.0141], ["C", 0.3367, 0.0021, 0.0116], ["C", 0.1701, 0.1728, 0.0131], ["C", 0.3402, 0.5047, 0.0136], ["C", 0.5018, 0.8361, 0.0136], ["C", 0.4999, 0.3344, 0.0115], ["C", 0.6699, 0.6724, 0.0139], ["C", 0.8394, 0.0046, 0.0138], ["C", 0.6687, 0.1697, 0.0141], ["C", 0.8342, 0.5052, 0.0114], ["C", 0.0051, 0.8424, 0.0127], ["C", 0.0012, 0.3377, 0.0143], ["Si", 0.1669, 0.6677, 0.0539], ["Si", 0.3339, 0.0001, 0.0529], ["Si", 0.1671, 0.1673, 0.0537], ["Si", 0.335, 0.5008, 0.054], ["Si", 0.4999, 0.8338, 0.054], ["Si", 0.4994, 0.333, 0.0531], ["Si", 0.667, 0.6677, 0.0542], ["Si", 0.835, 0.0006, 0.0541], ["Si", 0.6665, 0.1671, 0.0541], ["Si", 0.8335, 0.5009, 0.0533], ["Si", 0.0011, 0.8353, 0.0534], ["Si", 0.0001, 0.334, 0.0544], ["C", 0.1667, 0.5, 0.0673], ["C", 0.3333, 0.8333, 0.0673], ["C", 0.1667, 1.0, 0.0673], ["C", 0.3333, 0.3333, 0.0673], ["C", 0.5, 0.6667, 0.0673], ["C", 0.5, 0.1667, 0.0673], ["C", 0.6667, 0.5, 0.0673], ["C", 0.8333, 0.8333, 0.0673], ["C", 0.6667, 1.0, 0.0673], ["C", 0.8333, 0.3333, 0.0673], ["C", 0.0, 0.6667, 0.0673], ["C", 0.0, 0.1667, 0.0673], ["Si", 0.1667, 0.5, 0.1078], ["Si", 0.3333, 0.8333, 0.1078], ["Si", 0.1667, 1.0, 0.1078], ["Si", 0.3333, 0.3333, 0.1078], ["Si", 0.5, 0.6667, 0.1078], ["Si", 0.5, 0.1667, 0.1078], ["Si", 0.6667, 0.5, 0.1078], ["Si", 0.8333, 0.8333, 0.1078], ["Si", 0.6667, 1.0, 0.1078], ["Si", 0.8333, 0.3333, 0.1078], ["Si", 0.0, 0.6667, 0.1078], ["Si", 0.0, 0.1667, 0.1078], ["C", 0.1667, 0.6667, 0.1213], ["C", 0.3333, 0.0, 0.1213], ["C", 0.1667, 0.1667, 0.1213], ["C", 0.3333, 0.5, 0.1213], ["C", 0.5, 0.8333, 0.1213], ["C", 0.5, 0.3333, 0.1213], ["C", 0.6667, 0.6667, 0.1213], ["C", 0.8333, 0.0, 0.1213], ["C", 0.6667, 0.1667, 0.1213], ["C", 0.8333, 0.5, 0.1213], ["C", 0.0, 0.8333, 0.1213], ["C", 0.0, 0.3333, 0.1213], ["Si", 0.1667, 0.6667, 0.1617], ["Si", 0.3333, 0.0, 0.1617], ["Si", 0.1667, 0.1667, 0.1617], ["Si", 0.3333, 0.5, 0.1617], ["Si", 0.5, 0.8333, 0.1617], ["Si", 0.5, 0.3333, 0.1617], ["Si", 0.6667, 0.6667, 0.1617], ["Si", 0.8333, 0.0, 0.1617], ["Si", 0.6667, 0.1667, 0.1617], ["Si", 0.8333, 0.5, 0.1617], ["Si", 0.0, 0.8333, 0.1617], ["Si", 0.0, 0.3333, 0.1617], ["C", 1.0, 0.5, 0.1751], ["C", 0.1667, 0.8333, 0.1751], ["C", 0.0, 0.0, 0.1751], ["C", 0.1667, 0.3333, 0.1751], ["C", 0.3333, 0.6667, 0.1751], ["C", 0.3333, 0.1667, 0.1751], ["C", 0.5, 0.5, 0.1751], ["C", 0.6667, 0.8333, 0.1751], ["C", 0.5, 1.0, 0.1751], ["C", 0.6667, 0.3333, 0.1751], ["C", 0.8333, 0.6667, 0.1751], ["C", 0.8333, 0.1667, 0.1751], ["Si", 1.0, 0.5, 0.2156], ["Si", 0.1667, 0.8333, 0.2156], ["Si", 0.0, 0.0, 0.2156], ["Si", 0.1667, 0.3333, 0.2156], ["Si", 0.3333, 0.6667, 0.2156], ["Si", 0.3333, 0.1667, 0.2156], ["Si", 0.5, 0.5, 0.2156], ["Si", 0.6667, 0.8333, 0.2156], ["Si", 0.5, 1.0, 0.2156], ["Si", 0.6667, 0.3333, 0.2156], ["Si", 0.8333, 0.6667, 0.2156], ["Si", 0.8333, 0.1667, 0.2156], ["C", 0.1667, 0.6667, 0.2291], ["C", 0.3333, 0.0, 0.2291], ["C", 0.1667, 0.1667, 0.2291], ["C", 0.3333, 0.5, 0.2291], ["C", 0.5, 0.8333, 0.2291], ["C", 0.5, 0.3333, 0.2291], ["C", 0.6667, 0.6667, 0.2291], ["C", 0.8333, 0.0, 0.2291], ["C", 0.6667, 0.1667, 0.2291], ["C", 0.8333, 0.5, 0.2291], ["C", 0.0, 0.8333, 0.2291], ["C", 0.0, 0.3333, 0.2291], ["H", 0.1667, 0.6667, 0.252], ["H", 0.3333, 0.0, 0.252], ["H", 0.1667, 0.1667, 0.252], ["H", 0.3333, 0.5, 0.252], ["H", 0.5, 0.8333, 0.252], ["H", 0.5, 0.3333, 0.252], ["H", 0.6667, 0.6667, 0.252], ["H", 0.8333, 0.0, 0.252], ["H", 0.6667, 0.1667, 0.252], ["H", 0.8333, 0.5, 0.252], ["H", 0.0, 0.8333, 0.252], ["H", 0.0, 0.3333, 0.252], ["O", 0.849, 0.3564, 0.6829], ["O", 0.2394, 0.9865, 0.7846], ["O", 0.1526, 0.8248, 0.9637], ["O", 0.6622, 0.637, 0.7525], ["O", 0.6621, 0.8486, 0.6214], ["O", 0.9126, 0.9872, 0.733], ["O", 0.0499, 0.319, 0.8242], ["O", 0.8231, 0.1532, 0.9668], ["O", 0.4964, 0.0229, 0.8955], ["Si", 0.5301, 0.3976, 0.8018], ["Ca", 0.0219, 0.7547, 0.9249], ["O", 0.9984, 0.0632, 0.6217], ["Si", 0.0429, 0.1605, 0.8256], ["O", 0.1729, 0.5111, 0.9195], ["O", 0.7678, 0.4679, 0.7303], ["Ca", 0.9164, 0.386, 0.8607], ["O", 0.3027, 0.1459, 0.9632], ["Si", 0.419, 0.8481, 0.8873], ["Si", 0.3455, 0.4971, 0.6342], ["O", 0.5374, 0.0032, 0.9644], ["O", 0.3771, 0.4963, 0.667], ["O", 0.32, 0.2111, 0.8767], ["Ca", 0.0106, 0.6451, 0.7132], ["Si", 0.0732, 0.0395, 0.7252], ["Ca", 0.682, 0.9193, 0.8361], ["O", 0.1099, 0.9043, 0.7141], ["O", 0.6449, 0.3228, 0.6245], ["O", 0.6349, 0.7247, 0.8617], ["O", 0.477, 0.7522, 0.9033], ["Si", 0.1444, 0.9776, 0.6817], ["O", 0.5301, 0.3166, 0.8298], ["Ca", 0.8088, 0.0403, 0.7661], ["O", 0.4981, 0.5339, 0.8002], ["O", 0.0127, 0.8787, 0.6606], ["Si", 0.769, 0.57, 0.7577], ["O", 0.4555, 0.4952, 0.8946], ["O", 0.1661, 0.3635, 0.9668], ["O", 0.8168, 0.1627, 0.6203], ["Si", 0.2553, 0.1452, 0.78], ["O", 0.9331, 0.6823, 0.7646], ["O", 0.7437, 0.1378, 0.8654], ["O", 0.2081, 0.3562, 0.6192], ["Si", 0.2639, 0.6333, 0.7581], ["O", 0.1157, 0.0114, 0.9111], ["O", 0.4989, 0.034, 0.7989], ["Si", 0.1549, 0.0668, 0.8756], ["O", 0.6998, 0.1931, 0.7296], ["O", 0.1702, 0.5274, 0.7853], ["O", 0.542, 0.5288, 0.964], ["Si", 0.8602, 0.7295, 0.6568], ["O", 0.8358, 0.6858, 0.6227], ["Ca", 0.3248, 0.6366, 0.8296], ["O", 0.5853, 0.2816, 0.6888], ["O", 0.3154, 0.6487, 0.9661], ["Si", 0.3389, 0.9072, 0.7904], ["O", 0.3364, 0.638, 0.6216], ["Si", 0.5666, 0.6729, 0.8923], ["Si", 0.5535, 0.66, 0.7741], ["Ca", 0.6383, 0.1442, 0.6583], ["O", 0.8972, 0.0364, 0.8115], ["O", 0.9746, 0.4724, 0.6258], ["O", 0.1615, 0.948, 0.8564], ["O", 0.2409, 0.2728, 0.924], ["Si", 0.6864, 0.008, 0.9529], ["O", 0.5335, 0.8546, 0.6712], ["Si", 0.9277, 0.1387, 0.6417], ["O", 0.9856, 0.572, 0.8942], ["O", 0.024, 0.505, 0.9654], ["O", 0.678, 0.8616, 0.9662], ["O", 0.4948, 0.2909, 0.9189], ["Si", 0.3818, 0.3276, 0.9032], ["O", 0.8426, 0.6009, 0.6759], ["Si", 0.6885, 0.6183, 0.9444], ["O", 0.4657, 0.0038, 0.6223], ["Si", 0.67, 0.8613, 0.6566], ["O", 0.0179, 0.2928, 0.6575], ["O", 0.8311, 0.705, 0.9652], ["O", 0.1827, 0.1431, 0.7498], ["O", 0.1752, 0.5378, 0.8645], ["O", 0.1149, 0.5778, 0.6739], ["Ca", 0.4195, 0.0799, 0.8456], ["O", 0.3172, 0.1408, 0.6201], ["Ca", 0.0223, 0.7401, 0.8123], ["O", 0.7176, 0.7435, 0.6657], ["Ca", 0.5883, 0.4518, 0.6616], ["O", 0.2943, 0.0001, 0.6672], ["O", 0.9539, 0.4989, 0.8179], ["Si", 0.1701, 0.1174, 0.941], ["O", 0.6847, 0.715, 0.9187], ["Si", 0.7227, 0.3219, 0.709], ["O", 0.1794, 0.5943, 0.7289], ["O", 0.4499, 0.8551, 0.8537], ["Ca", 0.6554, 0.2331, 0.7739], ["Si", 0.9908, 0.4335, 0.6602], ["O", 0.184, 0.1806, 0.8073], ["O", 0.2511, 0.7757, 0.8982], ["Si", 0.0077, 0.4069, 0.7992], ["Si", 0.675, 0.1153, 0.8964], ["O", 0.7277, 0.2744, 0.9106], ["O", 0.0558, 0.1264, 0.8598], ["O", 0.8102, 0.0232, 0.6639], ["O", 0.689, 0.4587, 0.785], ["O", 0.0276, 0.0385, 0.9625], ["Si", 0.1708, 0.5075, 0.9532], ["O", 0.8891, 0.2854, 0.7789], ["O", 0.2488, 0.794, 0.8151], ["O", 0.7413, 0.5178, 0.9277], ["O", 0.3285, 0.8079, 0.7631], ["O", 0.4242, 0.2724, 0.7779], ["Si", 0.3134, 0.9965, 0.6328], ["Si", 0.6547, 0.3438, 0.9307], ["O", 0.4091, 0.6179, 0.7549], ["O", 0.6585, 0.3121, 0.9644], ["O", 0.4909, 0.5028, 0.6193], ["O", 0.1817, 0.8478, 0.6203], ["Si", 0.1474, 0.5987, 0.8933], ["Ca", 0.3371, 0.6545, 0.691], ["O", 0.1376, 0.1184, 0.6931], ["O", 0.6195, 0.8158, 0.7885], ["O", 0.715, 0.0243, 0.9191]]}, "structure_after_r2scan": {"lattice_angstrom": [[9.228, 5.328, 0.0], [-9.228, 5.328, 0.0], [0.0, 0.0, 46.712]], "sites_fractional": [["Si", 0.9929, 0.4918, 0.5901], ["Si", 0.1638, 0.831, 0.5851], ["Si", 0.999, 0.0105, 0.587], ["Si", 0.1733, 0.3364, 0.5849], ["Si", 0.3321, 0.6621, 0.5868], ["Si", 0.3303, 0.1646, 0.5851], ["Si", 0.5009, 0.4998, 0.584], ["Si", 0.6651, 0.8339, 0.5868], ["Si", 0.4947, 0.999, 0.5857], ["Si", 0.6616, 0.3311, 0.5898], ["Si", 0.8343, 0.6696, 0.5882], ["Si", 0.8279, 0.1644, 0.5852], ["C", 0.1619, 0.6608, 0.575], ["C", 0.3305, 0.998, 0.5715], ["C", 0.1667, 0.1676, 0.5723], ["C", 0.3354, 0.5022, 0.5709], ["C", 0.497, 0.8325, 0.574], ["C", 0.4984, 0.3313, 0.5731], ["C", 0.6686, 0.6686, 0.5735], ["C", 0.8301, 0.9992, 0.5726], ["C", 0.6626, 0.1662, 0.5736], ["C", 0.8314, 0.4995, 0.5755], ["C", 0.9988, 0.8381, 0.5746], ["C", 0.9997, 0.3317, 0.5741], ["Si", 0.1652, 0.6646, 0.5335], ["Si", 0.3331, 0.9998, 0.532], ["Si", 0.1666, 0.1666, 0.5323], ["Si", 0.3336, 0.5005, 0.5318], ["Si", 0.4994, 0.833, 0.533], ["Si", 0.5, 0.3327, 0.5328], ["Si", 0.6676, 0.6673, 0.5329], ["Si", 0.8327, 0.9995, 0.5325], ["Si", 0.6656, 0.1668, 0.533], ["Si", 0.8329, 0.4997, 0.5341], ["Si", 0.9994, 0.8345, 0.5333], ["Si", 0.0001, 0.3335, 0.5332], ["C", 0.1667, 0.5, 0.5194], ["C", 0.3333, 0.8333, 0.5194], ["C", 0.1667, 1.0, 0.5194], ["C", 0.3333, 0.3333, 0.5194], ["C", 0.5, 0.6667, 0.5194], ["C", 0.5, 0.1667, 0.5194], ["C", 0.6667, 0.5, 0.5194], ["C", 0.8333, 0.8333, 0.5194], ["C", 0.6667, 1.0, 0.5194], ["C", 0.8333, 0.3333, 0.5194], ["C", 0.0, 0.6667, 0.5194], ["C", 0.0, 0.1667, 0.5194], ["Si", 0.1667, 0.5, 0.4789], ["Si", 0.3333, 0.8333, 0.4789], ["Si", 0.1667, 1.0, 0.4789], ["Si", 0.3333, 0.3333, 0.4789], ["Si", 0.5, 0.6667, 0.4789], ["Si", 0.5, 0.1667, 0.4789], ["Si", 0.6667, 0.5, 0.4789], ["Si", 0.8333, 0.8333, 0.4789], ["Si", 0.6667, 1.0, 0.4789], ["Si", 0.8333, 0.3333, 0.4789], ["Si", 0.0, 0.6667, 0.4789], ["Si", 0.0, 0.1667, 0.4789], ["C", 0.1667, 0.6667, 0.4654], ["C", 0.3333, 0.0, 0.4654], ["C", 0.1667, 0.1667, 0.4654], ["C", 0.3333, 0.5, 0.4654], ["C", 0.5, 0.8333, 0.4654], ["C", 0.5, 0.3333, 0.4654], ["C", 0.6667, 0.6667, 0.4654], ["C", 0.8333, 0.0, 0.4654], ["C", 0.6667, 0.1667, 0.4654], ["C", 0.8333, 0.5, 0.4654], ["C", 0.0, 0.8333, 0.4654], ["C", 0.0, 0.3333, 0.4654], ["Si", 0.1667, 0.6667, 0.4249], ["Si", 0.3333, 0.0, 0.4249], ["Si", 0.1667, 0.1667, 0.4249], ["Si", 0.3333, 0.5, 0.4249], ["Si", 0.5, 0.8333, 0.4249], ["Si", 0.5, 0.3333, 0.4249], ["Si", 0.6667, 0.6667, 0.4249], ["Si", 0.8333, 0.0, 0.4249], ["Si", 0.6667, 0.1667, 0.4249], ["Si", 0.8333, 0.5, 0.4249], ["Si", 0.0, 0.8333, 0.4249], ["Si", 0.0, 0.3333, 0.4249], ["C", 1.0, 0.5, 0.4116], ["C", 0.1667, 0.8333, 0.4116], ["C", 0.0, 0.0, 0.4116], ["C", 0.1667, 0.3333, 0.4116], ["C", 0.3333, 0.6667, 0.4116], ["C", 0.3333, 0.1667, 0.4116], ["C", 0.5, 0.5, 0.4116], ["C", 0.6667, 0.8333, 0.4116], ["C", 0.5, 1.0, 0.4116], ["C", 0.6667, 0.3333, 0.4116], ["C", 0.8333, 0.6667, 0.4116], ["C", 0.8333, 0.1667, 0.4116], ["Si", 1.0, 0.5, 0.3711], ["Si", 0.1667, 0.8333, 0.3711], ["Si", 0.0, 0.0, 0.3711], ["Si", 0.1667, 0.3333, 0.3711], ["Si", 0.3333, 0.6667, 0.3711], ["Si", 0.3333, 0.1667, 0.3711], ["Si", 0.5, 0.5, 0.3711], ["Si", 0.6667, 0.8333, 0.3711], ["Si", 0.5, 1.0, 0.3711], ["Si", 0.6667, 0.3333, 0.3711], ["Si", 0.8333, 0.6667, 0.3711], ["Si", 0.8333, 0.1667, 0.3711], ["C", 0.1667, 0.6667, 0.3576], ["C", 0.3333, 0.0, 0.3576], ["C", 0.1667, 0.1667, 0.3576], ["C", 0.3333, 0.5, 0.3576], ["C", 0.5, 0.8333, 0.3576], ["C", 0.5, 0.3333, 0.3576], ["C", 0.6667, 0.6667, 0.3576], ["C", 0.8333, 0.0, 0.3576], ["C", 0.6667, 0.1667, 0.3576], ["C", 0.8333, 0.5, 0.3576], ["C", 0.0, 0.8333, 0.3576], ["C", 0.0, 0.3333, 0.3576], ["H", 0.1667, 0.6667, 0.3346], ["H", 0.3333, 0.0, 0.3346], ["H", 0.1667, 0.1667, 0.3346], ["H", 0.3333, 0.5, 0.3346], ["H", 0.5, 0.8333, 0.3346], ["H", 0.5, 0.3333, 0.3346], ["H", 0.6667, 0.6667, 0.3346], ["H", 0.8333, 0.0, 0.3346], ["H", 0.6667, 0.1667, 0.3346], ["H", 0.8333, 0.5, 0.3346], ["H", 0.0, 0.8333, 0.3346], ["H", 0.0, 0.3333, 0.3346], ["Si", 0.0017, 0.5019, 0.0006], ["Si", 0.166, 0.831, 0.9981], ["Si", 0.0045, 0.0042, 0.9989], ["Si", 0.1673, 0.3362, 0.0015], ["Si", 0.331, 0.6643, 0.0003], ["Si", 0.3289, 0.1608, 0.999], ["Si", 0.506, 0.5028, 0.9997], ["Si", 0.6688, 0.8354, 0.0016], ["Si", 0.5038, 0.9993, 0.9997], ["Si", 0.6652, 0.3283, 0.9999], ["Si", 0.8363, 0.6747, 0.0005], ["Si", 0.8349, 0.1668, 0.0016], ["C", 0.1669, 0.667, 0.0141], ["C", 0.3356, 0.9986, 0.0122], ["C", 0.1679, 0.1689, 0.0133], ["C", 0.3382, 0.5009, 0.0134], ["C", 0.4989, 0.8312, 0.0134], ["C", 0.4984, 0.331, 0.0119], ["C", 0.6683, 0.6687, 0.014], ["C", 0.8375, 0.0009, 0.0139], ["C", 0.6677, 0.1664, 0.0143], ["C", 0.8325, 0.5016, 0.0118], ["C", 0.0028, 0.8375, 0.0131], ["C", 0.9992, 0.3341, 0.0143], ["Si", 0.1668, 0.6671, 0.0539], ["Si", 0.3339, 0.9994, 0.0532], ["Si", 0.1667, 0.1668, 0.0537], ["Si", 0.3347, 0.5003, 0.0538], ["Si", 0.4989, 0.8325, 0.0539], ["Si", 0.499, 0.3324, 0.0533], ["Si", 0.6668, 0.6672, 0.0542], ["Si", 0.8348, 1.0, 0.0541], ["Si", 0.6664, 0.1665, 0.0542], ["Si", 0.8334, 0.5003, 0.0534], ["Si", 0.0006, 0.8344, 0.0535], ["Si", 0.9995, 0.3333, 0.0543], ["C", 0.1667, 0.5, 0.0673], ["C", 0.3333, 0.8333, 0.0673], ["C", 0.1667, 1.0, 0.0673], ["C", 0.3333, 0.3333, 0.0673], ["C", 0.5, 0.6667, 0.0673], ["C", 0.5, 0.1667, 0.0673], ["C", 0.6667, 0.5, 0.0673], ["C", 0.8333, 0.8333, 0.0673], ["C", 0.6667, 1.0, 0.0673], ["C", 0.8333, 0.3333, 0.0673], ["C", 0.0, 0.6667, 0.0673], ["C", 0.0, 0.1667, 0.0673], ["Si", 0.1667, 0.5, 0.1078], ["Si", 0.3333, 0.8333, 0.1078], ["Si", 0.1667, 1.0, 0.1078], ["Si", 0.3333, 0.3333, 0.1078], ["Si", 0.5, 0.6667, 0.1078], ["Si", 0.5, 0.1667, 0.1078], ["Si", 0.6667, 0.5, 0.1078], ["Si", 0.8333, 0.8333, 0.1078], ["Si", 0.6667, 1.0, 0.1078], ["Si", 0.8333, 0.3333, 0.1078], ["Si", 0.0, 0.6667, 0.1078], ["Si", 0.0, 0.1667, 0.1078], ["C", 0.1667, 0.6667, 0.1213], ["C", 0.3333, 0.0, 0.1213], ["C", 0.1667, 0.1667, 0.1213], ["C", 0.3333, 0.5, 0.1213], ["C", 0.5, 0.8333, 0.1213], ["C", 0.5, 0.3333, 0.1213], ["C", 0.6667, 0.6667, 0.1213], ["C", 0.8333, 0.0, 0.1213], ["C", 0.6667, 0.1667, 0.1213], ["C", 0.8333, 0.5, 0.1213], ["C", 0.0, 0.8333, 0.1213], ["C", 0.0, 0.3333, 0.1213], ["Si", 0.1667, 0.6667, 0.1617], ["Si", 0.3333, 0.0, 0.1617], ["Si", 0.1667, 0.1667, 0.1617], ["Si", 0.3333, 0.5, 0.1617], ["Si", 0.5, 0.8333, 0.1617], ["Si", 0.5, 0.3333, 0.1617], ["Si", 0.6667, 0.6667, 0.1617], ["Si", 0.8333, 0.0, 0.1617], ["Si", 0.6667, 0.1667, 0.1617], ["Si", 0.8333, 0.5, 0.1617], ["Si", 0.0, 0.8333, 0.1617], ["Si", 0.0, 0.3333, 0.1617], ["C", 1.0, 0.5, 0.1751], ["C", 0.1667, 0.8333, 0.1751], ["C", 0.0, 0.0, 0.1751], ["C", 0.1667, 0.3333, 0.1751], ["C", 0.3333, 0.6667, 0.1751], ["C", 0.3333, 0.1667, 0.1751], ["C", 0.5, 0.5, 0.1751], ["C", 0.6667, 0.8333, 0.1751], ["C", 0.5, 1.0, 0.1751], ["C", 0.6667, 0.3333, 0.1751], ["C", 0.8333, 0.6667, 0.1751], ["C", 0.8333, 0.1667, 0.1751], ["Si", 1.0, 0.5, 0.2156], ["Si", 0.1667, 0.8333, 0.2156], ["Si", 0.0, 0.0, 0.2156], ["Si", 0.1667, 0.3333, 0.2156], ["Si", 0.3333, 0.6667, 0.2156], ["Si", 0.3333, 0.1667, 0.2156], ["Si", 0.5, 0.5, 0.2156], ["Si", 0.6667, 0.8333, 0.2156], ["Si", 0.5, 1.0, 0.2156], ["Si", 0.6667, 0.3333, 0.2156], ["Si", 0.8333, 0.6667, 0.2156], ["Si", 0.8333, 0.1667, 0.2156], ["C", 0.1667, 0.6667, 0.2291], ["C", 0.3333, 0.0, 0.2291], ["C", 0.1667, 0.1667, 0.2291], ["C", 0.3333, 0.5, 0.2291], ["C", 0.5, 0.8333, 0.2291], ["C", 0.5, 0.3333, 0.2291], ["C", 0.6667, 0.6667, 0.2291], ["C", 0.8333, 0.0, 0.2291], ["C", 0.6667, 0.1667, 0.2291], ["C", 0.8333, 0.5, 0.2291], ["C", 0.0, 0.8333, 0.2291], ["C", 0.0, 0.3333, 0.2291], ["H", 0.1667, 0.6667, 0.252], ["H", 0.3333, 0.0, 0.252], ["H", 0.1667, 0.1667, 0.252], ["H", 0.3333, 0.5, 0.252], ["H", 0.5, 0.8333, 0.252], ["H", 0.5, 0.3333, 0.252], ["H", 0.6667, 0.6667, 0.252], ["H", 0.8333, 0.0, 0.252], ["H", 0.6667, 0.1667, 0.252], ["H", 0.8333, 0.5, 0.252], ["H", 0.0, 0.8333, 0.252], ["H", 0.0, 0.3333, 0.252], ["O", 0.8468, 0.3449, 0.6808], ["O", 0.2579, 0.9058, 0.7931], ["O", 0.1516, 0.8224, 0.9644], ["O", 0.6691, 0.5963, 0.7582], ["O", 0.6665, 0.8424, 0.6214], ["O", 0.9613, 0.9398, 0.7448], ["O", 0.0794, 0.2638, 0.8207], ["O", 0.8204, 0.1459, 0.9667], ["O", 0.4668, 0.9959, 0.9011], ["Si", 0.5582, 0.3466, 0.8078], ["Ca", 0.0193, 0.7224, 0.927], ["O", 1.0, 0.0556, 0.6214], ["Si", 0.0366, 0.0962, 0.8281], ["O", 0.1461, 0.4817, 0.9191], ["O", 0.7664, 0.4434, 0.7281], ["Ca", 0.8245, 0.3593, 0.8594], ["O", 0.3013, 0.1353, 0.9644], ["Si", 0.3894, 0.8233, 0.8909], ["Si", 0.3478, 0.494, 0.6339], ["O", 0.5355, 0.9979, 0.9649], ["O", 0.3796, 0.4941, 0.6667], ["O", 0.3236, 0.2077, 0.878], ["Ca", 0.0134, 0.6039, 0.7138], ["Si", 0.1144, 0.9951, 0.7319], ["Ca", 0.6533, 0.8915, 0.838], ["O", 0.1316, 0.8608, 0.714], ["O", 0.6467, 0.3181, 0.6239], ["O", 0.5837, 0.6862, 0.8633], ["O", 0.4562, 0.7362, 0.9079], ["Si", 0.1539, 0.9531, 0.6838], ["O", 0.6126, 0.3209, 0.8374], ["Ca", 0.8108, 0.948, 0.7734], ["O", 0.5062, 0.4665, 0.8046], ["O", 0.0175, 0.8731, 0.6628], ["Si", 0.7687, 0.5196, 0.759], ["O", 0.4267, 0.4789, 0.8986], ["O", 0.16, 0.3554, 0.9669], ["O", 0.8166, 0.1542, 0.6204], ["Si", 0.2648, 0.0605, 0.7882], ["O", 0.9346, 0.6206, 0.7664], ["O", 0.6933, 0.108, 0.8657], ["O", 0.2108, 0.3529, 0.6191], ["Si", 0.2632, 0.5722, 0.7577], ["O", 0.1311, 0.9859, 0.913], ["O", 0.5289, 0.9695, 0.7999], ["Si", 0.1773, 0.0429, 0.8779], ["O", 0.6908, 0.1673, 0.7242], ["O", 0.1382, 0.4632, 0.7804], ["O", 0.5393, 0.5219, 0.9644], ["Si", 0.8661, 0.7225, 0.6574], ["O", 0.8412, 0.6831, 0.6231], ["Ca", 0.3537, 0.5704, 0.8393], ["O", 0.5805, 0.2687, 0.686], ["O", 0.3064, 0.6382, 0.9654], ["Si", 0.3699, 0.8351, 0.7926], ["O", 0.3378, 0.635, 0.6216], ["Si", 0.5397, 0.6544, 0.8959], ["Si", 0.5451, 0.5936, 0.7795], ["Ca", 0.6353, 0.1255, 0.6575], ["O", 0.876, 0.9807, 0.8189], ["O", 0.9754, 0.4662, 0.6249], ["O", 0.2154, 0.9412, 0.8602], ["O", 0.2191, 0.2435, 0.9251], ["Si", 0.6828, 0.0003, 0.9535], ["O", 0.5422, 0.854, 0.6707], ["Si", 0.9296, 0.131, 0.6413], ["O", 0.9583, 0.5383, 0.8914], ["O", 0.0187, 0.5015, 0.9653], ["O", 0.6757, 0.8544, 0.9664], ["O", 0.4835, 0.2867, 0.9224], ["Si", 0.3654, 0.312, 0.906], ["O", 0.8474, 0.5918, 0.676], ["Si", 0.6844, 0.6097, 0.9448], ["O", 0.4661, 0.998, 0.6216], ["Si", 0.6767, 0.8548, 0.6563], ["O", 0.0207, 0.2852, 0.6568], ["O", 0.8277, 0.6957, 0.9652], ["O", 0.2462, 0.0801, 0.7546], ["O", 0.1605, 0.5078, 0.8632], ["O", 0.1136, 0.5667, 0.673], ["Ca", 0.4466, 0.0557, 0.8458], ["O", 0.3191, 0.1375, 0.6203], ["Ca", 0.0587, 0.6484, 0.8082], ["O", 0.7229, 0.737, 0.6661], ["Ca", 0.5947, 0.4444, 0.6593], ["O", 0.3017, 0.9878, 0.6668], ["O", 0.9333, 0.4081, 0.8166], ["Si", 0.1659, 0.0914, 0.9423], ["O", 0.6722, 0.7007, 0.9188], ["Si", 0.7156, 0.303, 0.706], ["O", 0.1953, 0.5536, 0.7268], ["O", 0.4321, 0.8349, 0.8581], ["Ca", 0.667, 0.1669, 0.7703], ["Si", 0.9901, 0.4236, 0.6587], ["O", 0.1525, 0.0728, 0.8088], ["O", 0.2186, 0.7365, 0.8994], ["Si", 0.0027, 0.3281, 0.7985], ["Si", 0.6441, 0.0906, 0.8985], ["O", 0.703, 0.2551, 0.9106], ["O", 0.0566, 0.072, 0.8621], ["O", 0.8173, 0.0156, 0.664], ["O", 0.6785, 0.3842, 0.7818], ["O", 0.0227, 0.0225, 0.9631], ["Si", 0.1612, 0.4955, 0.9527], ["O", 0.8838, 0.1965, 0.7792], ["O", 0.2868, 0.7016, 0.8136], ["O", 0.7362, 0.5082, 0.9278], ["O", 0.3446, 0.7528, 0.7618], ["O", 0.4289, 0.184, 0.7975], ["Si", 0.3149, 0.9923, 0.6323], ["Si", 0.6446, 0.3345, 0.932], ["O", 0.3977, 0.5391, 0.7609], ["O", 0.6573, 0.3066, 0.9653], ["O", 0.4928, 0.5006, 0.6191], ["O", 0.181, 0.845, 0.6201], ["Si", 0.118, 0.5592, 0.8912], ["Ca", 0.3394, 0.6548, 0.6884], ["O", 0.1586, 0.0878, 0.7012], ["O", 0.6023, 0.746, 0.7946], ["O", 0.7056, 0.0122, 0.9193]]}, "definitions": "The barrier for holes is the channel's valence edge less the insulator's, and that for electrons is the insulator's conduction edge less the channel's. By our own rule, the glass's valence edge passes over one filled level for every 20 anions, which in oxides usually puts it 0.2 to 0.7 eV under the highest, and with nitrogen can put it further. Its conduction edge passes over up to as many empty levels that are spread over fewer than ten atoms.", "run_times": ["r²SCAN and HSE06 on the channel's crystal (8 atoms): 8 s on 16 vCPUs (Intel Xeon).", "melt, quench and vibrations of the glass with PET-MAD, 6 runs (116 atoms): 2,373 to 3,043 s each on 4 vCPUs (AMD EPYC).", "r²SCAN relaxation of the glass in the DFT code, 6 runs (116 atoms): 282 to 1,093 s each on 16 vCPUs (AMD EPYC, Intel Xeon).", "levels of the glass in the DFT code, once with HSE06 and twice with dielectric-dependent PBE0, 6 runs (116 atoms): 269 to 482 s each on 16 vCPUs (AMD EPYC, Intel Xeon).", "melt and quench of the insulator on the channel with PET-MAD, 10 runs (288 atoms): 1,210 to 2,579 s each on 16 vCPUs (AMD EPYC).", "r²SCAN relaxation of the stack in the DFT code, 10 runs (384 atoms): 180 to 363 s each on 16 vCPUs (AMD EPYC, Intel Xeon)."]}